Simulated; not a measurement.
{"material": "amorphous Si₀.₅Y₀.₅O₁.₀₇N₀.₄₆ on GaN", "family": "amorphous insulators on GaN and silicon carbide", "design": {"channel": "GaN", "host": "Si", "guest": "Y", "share": 0.5, "nitrogen": 0.3}, "what": "one periodic stack of amorphous Si₀.₅Y₀.₅O₁.₀₇N₀.₄₆ and GaN(0001), with two interfaces", "formula": "Ga120Y23H18N143O55Si23", "method": "Quenched from the melt with the learned potential PET-MAD, and partly relaxed in r²SCAN with the channel's inner planes held. The barriers use this stack's line-up, HSE06 edges for the channel, and dielectric-dependent PBE0 edges for the vibrating glass. The channel is two mirrored halves, whose backs are capped with hydrogen and face each other across a gap.", "check_against_measurements": {"summary": "Barriers for holes were compared with 18 photoemission values from three groups, mostly of simple oxides on GaN. A change of insulator within one group's values was 0.63 eV off, against 1.03 eV for predicting no change, but among the metal oxides alone it was hardly better than predicting no change. Barriers for electrons failed the same check (1.6 eV off, no better than no change), and oxynitrides, the interface's own dipole and the other properties are unchecked.", "properties": {"barrier for holes": {"bar": "missed, with an error in a change of 0.63 eV, where 0.5 was allowed and predicting no change gives 1.03", "least_change_taken_as_resolved": "0.65 eV"}}, "failed": {"barrier for electrons": "an error in a change of 1.63 eV, against a bar of 0.50 and 1.60 for predicting no change"}}, "known_limit": "Against 12 measured cases on GaN and SiC, ten of this method's conduction edges were within about 0.8 eV, as often high as low. MgO's was about 3 eV too low, and that of an oxide of Al and Ti 1.5 eV too high. So a change in the barrier for electrons between insulators was no better than predicting none.", "caveats": ["By our own rule, a cell is partly crystallised if its cations' strongest Bragg peak is over half a perfect crystal's. Glassy ones have 0.15 to 0.4 of it, and some lie between.", "The hybrid's gaps of these glasses can miss those of real films by about 2 eV either way. Silica's is 9.9 eV against a measured 8.9 (Afanas'ev and Stesmans, 2000), and MgO's barriers on GaN are 2.3 eV for holes and 0.1 for electrons, against a measured 1.2 and 2.8 (Supardan and colleagues, 2019)."], "against_photoemission": "This very pair wasn't compared. In the check's SiO₂ on GaN, the barrier for holes is within 0.1 eV of the median of 2 series of measurements (whose values span 1.2 eV). Nitrogen moves the valence edge, and this design may miss by another amount.", "quench_ps": 13.8, "partly_crystallised": false, "strongest_bragg_peak_of_the_cations": 0.276, "barriers_ev": {"electrons": 2.082, "holes": 0.068}, "r2scan_gap_at_one_k_point_ev": 1.13, "largest_force_left_ev_angstrom": 0.069, "structure_from_learned_potential": {"lattice_angstrom": [[9.567, 5.524, 0.0], [-9.567, 5.524, 0.0], [0.0, 0.0, 46.497]], "sites_fractional": [["Ga", 0.9922, 0.4966, 0.6038], ["Ga", 0.1642, 0.8289, 0.6008], ["Ga", 0.9909, 0.9936, 0.6028], ["Ga", 0.1626, 0.329, 0.5963], ["Ga", 0.3233, 0.6629, 0.6009], ["Ga", 0.3206, 0.1544, 0.6041], ["Ga", 0.5001, 0.5033, 0.6054], ["Ga", 0.6557, 0.8294, 0.6036], ["Ga", 0.49, 0.9976, 0.6028], ["Ga", 0.6593, 0.3221, 0.6077], ["Ga", 0.8283, 0.659, 0.603], ["Ga", 0.8264, 0.1592, 0.6015], ["N", 0.157, 0.6595, 0.5876], ["N", 0.3253, 0.9952, 0.5875], ["N", 0.1551, 0.1598, 0.5883], ["N", 0.3311, 0.4972, 0.5897], ["N", 0.4907, 0.8288, 0.5891], ["N", 0.495, 0.33, 0.5925], ["N", 0.6645, 0.6656, 0.5901], ["N", 0.8252, 0.9919, 0.5887], ["N", 0.6628, 0.1647, 0.5897], ["N", 0.8227, 0.4902, 0.5901], ["N", 0.9944, 0.8286, 0.5903], ["N", 0.9952, 0.3308, 0.59], ["Ga", 0.1652, 0.6658, 0.5465], ["Ga", 0.3329, 0.9997, 0.5467], ["Ga", 0.1658, 0.1642, 0.5464], ["Ga", 0.3353, 0.5011, 0.5468], ["Ga", 0.4996, 0.8338, 0.5474], ["Ga", 0.5004, 0.333, 0.5492], ["Ga", 0.6665, 0.6668, 0.5479], ["Ga", 0.8322, 0.9985, 0.5472], ["Ga", 0.6656, 0.1674, 0.5478], ["Ga", 0.8311, 0.4979, 0.5481], ["Ga", 0.9992, 0.8326, 0.5475], ["Ga", 0.998, 0.3335, 0.5468], ["N", 0.0, 0.5, 0.5338], ["N", 0.1667, 0.8333, 0.5338], ["N", 0.0, 0.0, 0.5338], ["N", 0.1667, 0.3333, 0.5338], ["N", 0.3333, 0.6667, 0.5338], ["N", 0.3333, 0.1667, 0.5338], ["N", 0.5, 0.5, 0.5338], ["N", 0.6667, 0.8333, 0.5338], ["N", 0.5, 0.0, 0.5338], ["N", 0.6667, 0.3333, 0.5338], ["N", 0.8333, 0.6667, 0.5338], ["N", 0.8333, 0.1667, 0.5338], ["Ga", 0.0, 0.5, 0.4917], ["Ga", 0.1667, 0.8333, 0.4917], ["Ga", 0.0, 0.0, 0.4917], ["Ga", 0.1667, 0.3333, 0.4917], ["Ga", 0.3333, 0.6667, 0.4917], ["Ga", 0.3333, 0.1667, 0.4917], ["Ga", 0.5, 0.5, 0.4917], ["Ga", 0.6667, 0.8333, 0.4917], ["Ga", 0.5, 0.0, 0.4917], ["Ga", 0.6667, 0.3333, 0.4917], ["Ga", 0.8333, 0.6667, 0.4917], ["Ga", 0.8333, 0.1667, 0.4917], ["N", 0.1667, 0.6667, 0.478], ["N", 0.3333, 1.0, 0.478], ["N", 0.1667, 0.1667, 0.478], ["N", 0.3333, 0.5, 0.478], ["N", 0.5, 0.8333, 0.478], ["N", 0.5, 0.3333, 0.478], ["N", 0.6667, 0.6667, 0.478], ["N", 0.8333, 1.0, 0.478], ["N", 0.6667, 0.1667, 0.478], ["N", 0.8333, 0.5, 0.478], ["N", 0.0, 0.8333, 0.478], ["N", 1.0, 0.3333, 0.478], ["Ga", 0.1667, 0.6667, 0.4359], ["Ga", 0.3333, 1.0, 0.4359], ["Ga", 0.1667, 0.1667, 0.4359], ["Ga", 0.3333, 0.5, 0.4359], ["Ga", 0.5, 0.8333, 0.4359], ["Ga", 0.5, 0.3333, 0.4359], ["Ga", 0.6667, 0.6667, 0.4359], ["Ga", 0.8333, 1.0, 0.4359], ["Ga", 0.6667, 0.1667, 0.4359], ["Ga", 0.8333, 0.5, 0.4359], ["Ga", 0.0, 0.8333, 0.4359], ["Ga", 1.0, 0.3333, 0.4359], ["N", 0.0, 0.5, 0.4221], ["N", 0.1667, 0.8333, 0.4221], ["N", 0.0, 0.0, 0.4221], ["N", 0.1667, 0.3333, 0.4221], ["N", 0.3333, 0.6667, 0.4221], ["N", 0.3333, 0.1667, 0.4221], ["N", 0.5, 0.5, 0.4221], ["N", 0.6667, 0.8333, 0.4221], ["N", 0.5, 0.0, 0.4221], ["N", 0.6667, 0.3333, 0.4221], ["N", 0.8333, 0.6667, 0.4221], ["N", 0.8333, 0.1667, 0.4221], ["Ga", 0.0, 0.5, 0.38], ["Ga", 0.1667, 0.8333, 0.38], ["Ga", 0.0, 0.0, 0.38], ["Ga", 0.1667, 0.3333, 0.38], ["Ga", 0.3333, 0.6667, 0.38], ["Ga", 0.3333, 0.1667, 0.38], ["Ga", 0.5, 0.5, 0.38], ["Ga", 0.6667, 0.8333, 0.38], ["Ga", 0.5, 0.0, 0.38], ["Ga", 0.6667, 0.3333, 0.38], ["Ga", 0.8333, 0.6667, 0.38], ["Ga", 0.8333, 0.1667, 0.38], ["N", 0.1667, 0.6667, 0.3662], ["N", 0.3333, 1.0, 0.3662], ["N", 0.1667, 0.1667, 0.3662], ["N", 0.3333, 0.5, 0.3662], ["N", 0.5, 0.8333, 0.3662], ["N", 0.5, 0.3333, 0.3662], ["N", 0.6667, 0.6667, 0.3662], ["N", 0.8333, 1.0, 0.3662], ["N", 0.6667, 0.1667, 0.3662], ["N", 0.8333, 0.5, 0.3662], ["N", 0.0, 0.8333, 0.3662], ["N", 1.0, 0.3333, 0.3662], ["H", 0.3333, 1.0, 0.3443], ["H", 0.1667, 0.1667, 0.3443], ["H", 0.3333, 0.5, 0.3443], ["H", 0.5, 0.8333, 0.3443], ["H", 0.6667, 0.6667, 0.3443], ["H", 0.6667, 0.1667, 0.3443], ["H", 0.8333, 0.5, 0.3443], ["H", 0.0, 0.8333, 0.3443], ["H", 1.0, 0.3333, 0.3443], ["Ga", 0.008, 0.5079, 0.9925], ["Ga", 0.169, 0.8386, 0.9973], ["Ga", 0.0046, 0.0095, 0.0016], ["Ga", 0.181, 0.3447, 0.0012], ["Ga", 0.3369, 0.6665, 0.9974], ["Ga", 0.3339, 0.1691, 0.0051], ["Ga", 0.5084, 0.5043, 0.0051], ["Ga", 0.6657, 0.8343, 0.9942], ["Ga", 0.4999, 0.0058, 0.0001], ["Ga", 0.6748, 0.3437, 0.0027], ["Ga", 0.8399, 0.6699, 0.9982], ["Ga", 0.838, 0.1713, 0.0055], ["N", 0.1705, 0.6703, 0.011], ["N", 0.3336, 0.9996, 0.0147], ["N", 0.1675, 0.1729, 0.0167], ["N", 0.3421, 0.5097, 0.0161], ["N", 0.5027, 0.8376, 0.0108], ["N", 0.5043, 0.3341, 0.016], ["N", 0.6767, 0.6778, 0.0132], ["N", 0.83, 0.9994, 0.0126], ["N", 0.6702, 0.1704, 0.014], ["N", 0.8462, 0.5066, 0.0132], ["N", 0.0038, 0.8402, 0.0126], ["N", 0.0063, 0.3407, 0.0114], ["Ga", 0.1671, 0.6669, 0.0539], ["Ga", 0.3324, 0.9981, 0.0563], ["Ga", 0.166, 0.1674, 0.0573], ["Ga", 0.334, 0.5018, 0.0569], ["Ga", 0.5003, 0.8327, 0.0543], ["Ga", 0.5006, 0.3334, 0.0574], ["Ga", 0.67, 0.6703, 0.0554], ["Ga", 0.8319, 0.9976, 0.0558], ["Ga", 0.6658, 0.1666, 0.0566], ["Ga", 0.8372, 0.5023, 0.0552], ["Ga", 0.001, 0.8338, 0.055], ["Ga", 0.0025, 0.337, 0.0553], ["N", 0.0, 0.5, 0.0696], ["N", 0.1667, 0.8333, 0.0696], ["N", 0.0, 0.0, 0.0696], ["N", 0.1667, 0.3333, 0.0696], ["N", 0.3333, 0.6667, 0.0696], ["N", 0.3333, 0.1667, 0.0696], ["N", 0.5, 0.5, 0.0696], ["N", 0.6667, 0.8333, 0.0696], ["N", 0.5, 0.0, 0.0696], ["N", 0.6667, 0.3333, 0.0696], ["N", 0.8333, 0.6667, 0.0696], ["N", 0.8333, 0.1667, 0.0696], ["Ga", 0.0, 0.5, 0.1117], ["Ga", 0.1667, 0.8333, 0.1117], ["Ga", 0.0, 0.0, 0.1117], ["Ga", 0.1667, 0.3333, 0.1117], ["Ga", 0.3333, 0.6667, 0.1117], ["Ga", 0.3333, 0.1667, 0.1117], ["Ga", 0.5, 0.5, 0.1117], ["Ga", 0.6667, 0.8333, 0.1117], ["Ga", 0.5, 0.0, 0.1117], ["Ga", 0.6667, 0.3333, 0.1117], ["Ga", 0.8333, 0.6667, 0.1117], ["Ga", 0.8333, 0.1667, 0.1117], ["N", 0.1667, 0.6667, 0.1255], ["N", 0.3333, 1.0, 0.1255], ["N", 0.1667, 0.1667, 0.1255], ["N", 0.3333, 0.5, 0.1255], ["N", 0.5, 0.8333, 0.1255], ["N", 0.5, 0.3333, 0.1255], ["N", 0.6667, 0.6667, 0.1255], ["N", 0.8333, 1.0, 0.1255], ["N", 0.6667, 0.1667, 0.1255], ["N", 0.8333, 0.5, 0.1255], ["N", 0.0, 0.8333, 0.1255], ["N", 1.0, 0.3333, 0.1255], ["Ga", 0.1667, 0.6667, 0.1676], ["Ga", 0.3333, 1.0, 0.1676], ["Ga", 0.1667, 0.1667, 0.1676], ["Ga", 0.3333, 0.5, 0.1676], ["Ga", 0.5, 0.8333, 0.1676], ["Ga", 0.5, 0.3333, 0.1676], ["Ga", 0.6667, 0.6667, 0.1676], ["Ga", 0.8333, 1.0, 0.1676], ["Ga", 0.6667, 0.1667, 0.1676], ["Ga", 0.8333, 0.5, 0.1676], ["Ga", 0.0, 0.8333, 0.1676], ["Ga", 1.0, 0.3333, 0.1676], ["N", 0.0, 0.5, 0.1813], ["N", 0.1667, 0.8333, 0.1813], ["N", 0.0, 0.0, 0.1813], ["N", 0.1667, 0.3333, 0.1813], ["N", 0.3333, 0.6667, 0.1813], ["N", 0.3333, 0.1667, 0.1813], ["N", 0.5, 0.5, 0.1813], ["N", 0.6667, 0.8333, 0.1813], ["N", 0.5, 0.0, 0.1813], ["N", 0.6667, 0.3333, 0.1813], ["N", 0.8333, 0.6667, 0.1813], ["N", 0.8333, 0.1667, 0.1813], ["Ga", 0.0, 0.5, 0.2234], ["Ga", 0.1667, 0.8333, 0.2234], ["Ga", 0.0, 0.0, 0.2234], ["Ga", 0.1667, 0.3333, 0.2234], ["Ga", 0.3333, 0.6667, 0.2234], ["Ga", 0.3333, 0.1667, 0.2234], ["Ga", 0.5, 0.5, 0.2234], ["Ga", 0.6667, 0.8333, 0.2234], ["Ga", 0.5, 0.0, 0.2234], ["Ga", 0.6667, 0.3333, 0.2234], ["Ga", 0.8333, 0.6667, 0.2234], ["Ga", 0.8333, 0.1667, 0.2234], ["N", 0.1667, 0.6667, 0.2372], ["N", 0.3333, 1.0, 0.2372], ["N", 0.1667, 0.1667, 0.2372], ["N", 0.3333, 0.5, 0.2372], ["N", 0.5, 0.8333, 0.2372], ["N", 0.5, 0.3333, 0.2372], ["N", 0.6667, 0.6667, 0.2372], ["N", 0.8333, 1.0, 0.2372], ["N", 0.6667, 0.1667, 0.2372], ["N", 0.8333, 0.5, 0.2372], ["N", 0.0, 0.8333, 0.2372], ["N", 1.0, 0.3333, 0.2372], ["H", 0.3333, 1.0, 0.2591], ["H", 0.1667, 0.1667, 0.2591], ["H", 0.3333, 0.5, 0.2591], ["H", 0.5, 0.8333, 0.2591], ["H", 0.6667, 0.6667, 0.2591], ["H", 0.6667, 0.1667, 0.2591], ["H", 0.8333, 0.5, 0.2591], ["H", 0.0, 0.8333, 0.2591], ["H", 1.0, 0.3333, 0.2591], ["O", 0.7293, 0.1882, 0.6967], ["Y", 0.0094, 0.584, 0.7264], ["O", 0.7062, 0.9077, 0.8871], ["Si", 0.1453, 0.6536, 0.6552], ["N", 0.2652, 0.3618, 0.7747], ["N", 0.4616, 0.5411, 0.9151], ["Y", 0.4464, 0.313, 0.6623], ["Si", 0.6163, 0.2017, 0.9457], ["N", 0.9878, 0.5187, 0.6444], ["Si", 0.6884, 0.3072, 0.6894], ["Y", 0.6109, 0.2865, 0.7598], ["N", 0.0366, 0.5162, 0.9509], ["Si", 0.9834, 0.4473, 0.8385], ["Si", 0.9162, 0.3551, 0.7754], ["N", 0.3455, 0.6249, 0.9569], ["O", 0.8317, 0.7483, 0.7609], ["O", 0.1442, 0.4079, 0.9139], ["Si", 0.1936, 0.5592, 0.9354], ["Y", 0.7488, 0.743, 0.865], ["Y", 0.8893, 0.1597, 0.7228], ["N", 0.277, 0.1335, 0.6421], ["O", 0.3972, 0.1076, 0.8665], ["O", 0.0608, 0.7341, 0.7591], ["Si", 0.4269, 0.4508, 0.7922], ["O", 0.2525, 0.1462, 0.6973], ["Si", 0.1232, 0.2549, 0.8989], ["O", 0.4723, 0.9815, 0.8956], ["N", 0.4744, 0.8102, 0.6977], ["O", 0.2686, 0.6291, 0.6399], ["Y", 0.8543, 0.9443, 0.9251], ["O", 0.9408, 0.8241, 0.7025], ["Y", 0.8615, 0.9399, 0.7901], ["O", 0.7451, 0.1763, 0.9385], ["Si", 0.3299, 0.9402, 0.8752], ["O", 0.3232, 0.3889, 0.6859], ["O", 0.8835, 0.9763, 0.7403], ["O", 0.1154, 0.8006, 0.8151], ["O", 0.3705, 0.3929, 0.8243], ["O", 0.957, 0.9725, 0.6439], ["O", 0.8269, 0.6401, 0.6444], ["O", 0.5028, 0.5249, 0.6452], ["O", 0.6813, 0.7297, 0.7158], ["O", 0.4941, 0.0574, 0.9616], ["O", 0.0178, 0.0708, 0.963], ["O", 0.5223, 0.665, 0.8555], ["Y", 0.507, 0.7799, 0.8184], ["Y", 0.1234, 0.2651, 0.8211], ["Si", 0.7572, 0.4275, 0.8702], ["N", 0.5327, 0.2583, 0.7083], ["Y", 0.4924, 0.7679, 0.9161], ["N", 0.2365, 0.3529, 0.9624], ["Y", 0.7911, 0.1059, 0.8591], ["O", 0.3059, 0.7442, 0.8012], ["Si", 0.3289, 0.8132, 0.7083], ["O", 0.1065, 0.0901, 0.7845], ["N", 0.0447, 0.2177, 0.678], ["O", 0.6653, 0.8453, 0.9537], ["O", 0.1924, 0.8874, 0.894], ["O", 0.8201, 0.7701, 0.82], ["O", 0.1599, 0.7983, 0.6408], ["N", 0.0359, 0.405, 0.7472], ["Si", 0.8421, 0.819, 0.7297], ["Y", 0.511, 0.7367, 0.7442], ["O", 0.4821, 0.6149, 0.7871], ["O", 0.8515, 0.4955, 0.8999], ["Y", 0.4268, 0.4496, 0.8698], ["O", 0.1675, 0.852, 0.9576], ["N", 0.1401, 0.2426, 0.7314], ["O", 0.2869, 0.1444, 0.9667], ["O", 0.8071, 0.9855, 0.685], ["Si", 0.3887, 0.4954, 0.9487], ["O", 0.6287, 0.8184, 0.6429], ["Y", 0.9019, 0.658, 0.7943], ["O", 0.3247, 0.779, 0.7429], ["Y", 0.9125, 0.3409, 0.9146], ["N", 0.68, 0.3477, 0.6506], ["N", 0.8505, 0.7586, 0.9068], ["O", 0.8571, 0.4911, 0.8405], ["Y", 0.2644, 0.8887, 0.772], ["N", 0.6361, 0.8974, 0.7778], ["O", 0.8488, 0.6524, 0.9595], ["Si", 0.1845, 0.2512, 0.6962], ["N", 0.1829, 0.6758, 0.6907], ["O", 0.9248, 0.0803, 0.8287], ["O", 0.8397, 0.4533, 0.7691], ["O", 0.6374, 0.0323, 0.8224], ["N", 0.6934, 0.2511, 0.8714], ["Y", 0.6759, 0.5333, 0.9295], ["N", 0.8196, 0.4778, 0.6951], ["Si", 0.3685, 0.1224, 0.7157], ["Y", 0.7542, 0.7636, 0.6704], ["Y", 0.0189, 0.7101, 0.9246], ["O", 0.6497, 0.4894, 0.8707], ["O", 0.2512, 0.6832, 0.9116], ["O", 0.9617, 0.341, 0.8639], ["Y", 0.3791, 0.6013, 0.6765], ["O", 0.3326, 0.843, 0.85], ["O", 0.1928, 0.299, 0.8672], ["O", 0.8269, 0.1288, 0.6403], ["Si", 0.1944, 0.4118, 0.746], ["N", 0.779, 0.1909, 0.7683], ["O", 0.3216, 0.1439, 0.7497], ["O", 0.5071, 0.0686, 0.7769], ["O", 0.5234, 0.5048, 0.9658], ["N", 0.9978, 0.3823, 0.8072], ["N", 0.188, 0.1668, 0.9166], ["Si", 0.1785, 0.1882, 0.952], ["O", 0.9504, 0.1591, 0.8998], ["O", 0.3166, 0.5384, 0.7283], ["N", 0.314, 0.9591, 0.7064], ["O", 0.5366, 0.4051, 0.7809], ["O", 0.1266, 0.5946, 0.845], ["N", 0.5291, 0.2314, 0.9185], ["Si", 0.2082, 0.7389, 0.8277], ["Y", 0.6098, 0.9877, 0.6688], ["Si", 0.837, 0.504, 0.6584], ["O", 0.482, 0.016, 0.6405], ["Si", 0.6437, 0.0499, 0.7866], ["O", 0.6764, 0.3484, 0.9633], ["Y", 0.3089, 0.0341, 0.9314], ["Si", 0.2077, 0.1962, 0.7603], ["Y", 0.1519, 0.9521, 0.6699], ["Si", 0.5391, 0.1618, 0.8874], ["Si", 0.9192, 0.0854, 0.6605]]}, "structure_after_r2scan": {"lattice_angstrom": [[9.567, 5.524, 0.0], [-9.567, 5.524, 0.0], [0.0, 0.0, 46.497]], "sites_fractional": [["Ga", 0.9951, 0.4974, 0.6041], ["Ga", 0.1671, 0.8292, 0.6013], ["Ga", 0.9929, 0.9932, 0.6033], ["Ga", 0.1647, 0.3289, 0.5973], ["Ga", 0.3261, 0.663, 0.6014], ["Ga", 0.3223, 0.1537, 0.6048], ["Ga", 0.5023, 0.5026, 0.6058], ["Ga", 0.6581, 0.8293, 0.6041], ["Ga", 0.4931, 0.9975, 0.6033], ["Ga", 0.6627, 0.3227, 0.6081], ["Ga", 0.8307, 0.6588, 0.6035], ["Ga", 0.8289, 0.159, 0.6022], ["N", 0.16, 0.6601, 0.5878], ["N", 0.3281, 0.995, 0.5878], ["N", 0.157, 0.1597, 0.5887], ["N", 0.3332, 0.4972, 0.5899], ["N", 0.4932, 0.8285, 0.5892], ["N", 0.4975, 0.3296, 0.5926], ["N", 0.6671, 0.6655, 0.5904], ["N", 0.8276, 0.9921, 0.5889], ["N", 0.6657, 0.1647, 0.5899], ["N", 0.8255, 0.4908, 0.5903], ["N", 0.9967, 0.8284, 0.5905], ["N", 0.9973, 0.331, 0.5902], ["Ga", 0.1656, 0.666, 0.5468], ["Ga", 0.3332, 0.9997, 0.547], ["Ga", 0.1659, 0.1643, 0.5468], ["Ga", 0.3353, 0.501, 0.5471], ["Ga", 0.4998, 0.8338, 0.5476], ["Ga", 0.5007, 0.3329, 0.5495], ["Ga", 0.667, 0.6669, 0.5482], ["Ga", 0.8324, 0.9985, 0.5475], ["Ga", 0.666, 0.1674, 0.5481], ["Ga", 0.8312, 0.4979, 0.5483], ["Ga", 0.9994, 0.8325, 0.5479], ["Ga", 0.9984, 0.3335, 0.5472], ["N", 0.0, 0.5, 0.5338], ["N", 0.1667, 0.8333, 0.5338], ["N", 0.0, 0.0, 0.5338], ["N", 0.1667, 0.3333, 0.5338], ["N", 0.3333, 0.6667, 0.5338], ["N", 0.3333, 0.1667, 0.5338], ["N", 0.5, 0.5, 0.5338], ["N", 0.6667, 0.8333, 0.5338], ["N", 0.5, 0.0, 0.5338], ["N", 0.6667, 0.3333, 0.5338], ["N", 0.8333, 0.6667, 0.5338], ["N", 0.8333, 0.1667, 0.5338], ["Ga", 0.0, 0.5, 0.4917], ["Ga", 0.1667, 0.8333, 0.4917], ["Ga", 0.0, 0.0, 0.4917], ["Ga", 0.1667, 0.3333, 0.4917], ["Ga", 0.3333, 0.6667, 0.4917], ["Ga", 0.3333, 0.1667, 0.4917], ["Ga", 0.5, 0.5, 0.4917], ["Ga", 0.6667, 0.8333, 0.4917], ["Ga", 0.5, 0.0, 0.4917], ["Ga", 0.6667, 0.3333, 0.4917], ["Ga", 0.8333, 0.6667, 0.4917], ["Ga", 0.8333, 0.1667, 0.4917], ["N", 0.1667, 0.6667, 0.478], ["N", 0.3333, 1.0, 0.478], ["N", 0.1667, 0.1667, 0.478], ["N", 0.3333, 0.5, 0.478], ["N", 0.5, 0.8333, 0.478], ["N", 0.5, 0.3333, 0.478], ["N", 0.6667, 0.6667, 0.478], ["N", 0.8333, 1.0, 0.478], ["N", 0.6667, 0.1667, 0.478], ["N", 0.8333, 0.5, 0.478], ["N", 0.0, 0.8333, 0.478], ["N", 1.0, 0.3333, 0.478], ["Ga", 0.1667, 0.6667, 0.4359], ["Ga", 0.3333, 1.0, 0.4359], ["Ga", 0.1667, 0.1667, 0.4359], ["Ga", 0.3333, 0.5, 0.4359], ["Ga", 0.5, 0.8333, 0.4359], ["Ga", 0.5, 0.3333, 0.4359], ["Ga", 0.6667, 0.6667, 0.4359], ["Ga", 0.8333, 1.0, 0.4359], ["Ga", 0.6667, 0.1667, 0.4359], ["Ga", 0.8333, 0.5, 0.4359], ["Ga", 0.0, 0.8333, 0.4359], ["Ga", 1.0, 0.3333, 0.4359], ["N", 0.0, 0.5, 0.4221], ["N", 0.1667, 0.8333, 0.4221], ["N", 0.0, 0.0, 0.4221], ["N", 0.1667, 0.3333, 0.4221], ["N", 0.3333, 0.6667, 0.4221], ["N", 0.3333, 0.1667, 0.4221], ["N", 0.5, 0.5, 0.4221], ["N", 0.6667, 0.8333, 0.4221], ["N", 0.5, 0.0, 0.4221], ["N", 0.6667, 0.3333, 0.4221], ["N", 0.8333, 0.6667, 0.4221], ["N", 0.8333, 0.1667, 0.4221], ["Ga", 0.0, 0.5, 0.38], ["Ga", 0.1667, 0.8333, 0.38], ["Ga", 0.0, 0.0, 0.38], ["Ga", 0.1667, 0.3333, 0.38], ["Ga", 0.3333, 0.6667, 0.38], ["Ga", 0.3333, 0.1667, 0.38], ["Ga", 0.5, 0.5, 0.38], ["Ga", 0.6667, 0.8333, 0.38], ["Ga", 0.5, 0.0, 0.38], ["Ga", 0.6667, 0.3333, 0.38], ["Ga", 0.8333, 0.6667, 0.38], ["Ga", 0.8333, 0.1667, 0.38], ["N", 0.1667, 0.6667, 0.3662], ["N", 0.3333, 1.0, 0.3662], ["N", 0.1667, 0.1667, 0.3662], ["N", 0.3333, 0.5, 0.3662], ["N", 0.5, 0.8333, 0.3662], ["N", 0.5, 0.3333, 0.3662], ["N", 0.6667, 0.6667, 0.3662], ["N", 0.8333, 1.0, 0.3662], ["N", 0.6667, 0.1667, 0.3662], ["N", 0.8333, 0.5, 0.3662], ["N", 0.0, 0.8333, 0.3662], ["N", 1.0, 0.3333, 0.3662], ["H", 0.3333, 1.0, 0.3443], ["H", 0.1667, 0.1667, 0.3443], ["H", 0.3333, 0.5, 0.3443], ["H", 0.5, 0.8333, 0.3443], ["H", 0.6667, 0.6667, 0.3443], ["H", 0.6667, 0.1667, 0.3443], ["H", 0.8333, 0.5, 0.3443], ["H", 0.0, 0.8333, 0.3443], ["H", 1.0, 0.3333, 0.3443], ["Ga", 0.0086, 0.5094, 0.9924], ["Ga", 0.1696, 0.8393, 0.9971], ["Ga", 0.0045, 0.0096, 0.0018], ["Ga", 0.1809, 0.3445, 0.0015], ["Ga", 0.3372, 0.6666, 0.997], ["Ga", 0.334, 0.1691, 0.0049], ["Ga", 0.5082, 0.5048, 0.0054], ["Ga", 0.6656, 0.8344, 0.9944], ["Ga", 0.5005, 0.0066, 1.0], ["Ga", 0.6749, 0.344, 0.0028], ["Ga", 0.8396, 0.6702, 0.9984], ["Ga", 0.8378, 0.1715, 0.0046], ["N", 0.1712, 0.671, 0.011], ["N", 0.3341, 0.0001, 0.0148], ["N", 0.1679, 0.1729, 0.0168], ["N", 0.3422, 0.5103, 0.0162], ["N", 0.5026, 0.8381, 0.011], ["N", 0.5042, 0.3343, 0.0161], ["N", 0.6767, 0.6779, 0.0135], ["N", 0.8304, 0.0002, 0.0128], ["N", 0.6708, 0.171, 0.0141], ["N", 0.8462, 0.5069, 0.0134], ["N", 0.0044, 0.8407, 0.0127], ["N", 0.0061, 0.3409, 0.0115], ["Ga", 0.1672, 0.6669, 0.0537], ["Ga", 0.3324, 0.998, 0.0561], ["Ga", 0.1661, 0.1674, 0.0573], ["Ga", 0.334, 0.502, 0.0568], ["Ga", 0.5001, 0.8327, 0.0541], ["Ga", 0.5005, 0.3333, 0.0573], ["Ga", 0.6702, 0.6704, 0.0553], ["Ga", 0.8318, 0.998, 0.0556], ["Ga", 0.6659, 0.1666, 0.0564], ["Ga", 0.8373, 0.5024, 0.0551], ["Ga", 0.0011, 0.8337, 0.0549], ["Ga", 0.0021, 0.3369, 0.0551], ["N", 0.0, 0.5, 0.0696], ["N", 0.1667, 0.8333, 0.0696], ["N", 0.0, 0.0, 0.0696], ["N", 0.1667, 0.3333, 0.0696], ["N", 0.3333, 0.6667, 0.0696], ["N", 0.3333, 0.1667, 0.0696], ["N", 0.5, 0.5, 0.0696], ["N", 0.6667, 0.8333, 0.0696], ["N", 0.5, 0.0, 0.0696], ["N", 0.6667, 0.3333, 0.0696], ["N", 0.8333, 0.6667, 0.0696], ["N", 0.8333, 0.1667, 0.0696], ["Ga", 0.0, 0.5, 0.1117], ["Ga", 0.1667, 0.8333, 0.1117], ["Ga", 0.0, 0.0, 0.1117], ["Ga", 0.1667, 0.3333, 0.1117], ["Ga", 0.3333, 0.6667, 0.1117], ["Ga", 0.3333, 0.1667, 0.1117], ["Ga", 0.5, 0.5, 0.1117], ["Ga", 0.6667, 0.8333, 0.1117], ["Ga", 0.5, 0.0, 0.1117], ["Ga", 0.6667, 0.3333, 0.1117], ["Ga", 0.8333, 0.6667, 0.1117], ["Ga", 0.8333, 0.1667, 0.1117], ["N", 0.1667, 0.6667, 0.1255], ["N", 0.3333, 1.0, 0.1255], ["N", 0.1667, 0.1667, 0.1255], ["N", 0.3333, 0.5, 0.1255], ["N", 0.5, 0.8333, 0.1255], ["N", 0.5, 0.3333, 0.1255], ["N", 0.6667, 0.6667, 0.1255], ["N", 0.8333, 1.0, 0.1255], ["N", 0.6667, 0.1667, 0.1255], ["N", 0.8333, 0.5, 0.1255], ["N", 0.0, 0.8333, 0.1255], ["N", 1.0, 0.3333, 0.1255], ["Ga", 0.1667, 0.6667, 0.1676], ["Ga", 0.3333, 1.0, 0.1676], ["Ga", 0.1667, 0.1667, 0.1676], ["Ga", 0.3333, 0.5, 0.1676], ["Ga", 0.5, 0.8333, 0.1676], ["Ga", 0.5, 0.3333, 0.1676], ["Ga", 0.6667, 0.6667, 0.1676], ["Ga", 0.8333, 1.0, 0.1676], ["Ga", 0.6667, 0.1667, 0.1676], ["Ga", 0.8333, 0.5, 0.1676], ["Ga", 0.0, 0.8333, 0.1676], ["Ga", 1.0, 0.3333, 0.1676], ["N", 0.0, 0.5, 0.1813], ["N", 0.1667, 0.8333, 0.1813], ["N", 0.0, 0.0, 0.1813], ["N", 0.1667, 0.3333, 0.1813], ["N", 0.3333, 0.6667, 0.1813], ["N", 0.3333, 0.1667, 0.1813], ["N", 0.5, 0.5, 0.1813], ["N", 0.6667, 0.8333, 0.1813], ["N", 0.5, 0.0, 0.1813], ["N", 0.6667, 0.3333, 0.1813], ["N", 0.8333, 0.6667, 0.1813], ["N", 0.8333, 0.1667, 0.1813], ["Ga", 0.0, 0.5, 0.2234], ["Ga", 0.1667, 0.8333, 0.2234], ["Ga", 0.0, 0.0, 0.2234], ["Ga", 0.1667, 0.3333, 0.2234], ["Ga", 0.3333, 0.6667, 0.2234], ["Ga", 0.3333, 0.1667, 0.2234], ["Ga", 0.5, 0.5, 0.2234], ["Ga", 0.6667, 0.8333, 0.2234], ["Ga", 0.5, 0.0, 0.2234], ["Ga", 0.6667, 0.3333, 0.2234], ["Ga", 0.8333, 0.6667, 0.2234], ["Ga", 0.8333, 0.1667, 0.2234], ["N", 0.1667, 0.6667, 0.2372], ["N", 0.3333, 1.0, 0.2372], ["N", 0.1667, 0.1667, 0.2372], ["N", 0.3333, 0.5, 0.2372], ["N", 0.5, 0.8333, 0.2372], ["N", 0.5, 0.3333, 0.2372], ["N", 0.6667, 0.6667, 0.2372], ["N", 0.8333, 1.0, 0.2372], ["N", 0.6667, 0.1667, 0.2372], ["N", 0.8333, 0.5, 0.2372], ["N", 0.0, 0.8333, 0.2372], ["N", 1.0, 0.3333, 0.2372], ["H", 0.3333, 1.0, 0.2591], ["H", 0.1667, 0.1667, 0.2591], ["H", 0.3333, 0.5, 0.2591], ["H", 0.5, 0.8333, 0.2591], ["H", 0.6667, 0.6667, 0.2591], ["H", 0.6667, 0.1667, 0.2591], ["H", 0.8333, 0.5, 0.2591], ["H", 0.0, 0.8333, 0.2591], ["H", 1.0, 0.3333, 0.2591], ["O", 0.7349, 0.1884, 0.6975], ["Y", 0.0167, 0.5806, 0.7276], ["O", 0.708, 0.911, 0.8873], ["Si", 0.1508, 0.655, 0.6556], ["N", 0.2717, 0.3578, 0.7753], ["N", 0.4604, 0.5343, 0.9157], ["Y", 0.4518, 0.3121, 0.663], ["Si", 0.6177, 0.203, 0.9458], ["N", 0.9934, 0.5204, 0.6446], ["Si", 0.6942, 0.3074, 0.6901], ["Y", 0.6182, 0.2844, 0.7608], ["N", 0.0388, 0.519, 0.951], ["Si", 0.9876, 0.4479, 0.8392], ["Si", 0.9221, 0.3521, 0.7765], ["N", 0.3453, 0.6234, 0.9569], ["O", 0.8354, 0.7477, 0.7612], ["O", 0.1452, 0.4082, 0.9147], ["Si", 0.1951, 0.5613, 0.9352], ["Y", 0.7513, 0.7465, 0.8657], ["Y", 0.895, 0.1597, 0.7238], ["N", 0.2815, 0.1323, 0.6429], ["O", 0.3926, 0.1099, 0.8672], ["O", 0.0645, 0.7331, 0.7592], ["Si", 0.4328, 0.4475, 0.7929], ["O", 0.2583, 0.1434, 0.698], ["Si", 0.1239, 0.2562, 0.8994], ["O", 0.4722, 0.9846, 0.8953], ["N", 0.4791, 0.8068, 0.6983], ["O", 0.2746, 0.6309, 0.6403], ["Y", 0.8498, 0.9461, 0.9256], ["O", 0.9472, 0.8264, 0.7028], ["Y", 0.8639, 0.9388, 0.7907], ["O", 0.7494, 0.1798, 0.9401], ["Si", 0.3282, 0.942, 0.8752], ["O", 0.3295, 0.3865, 0.6868], ["O", 0.8878, 0.9759, 0.7409], ["O", 0.1185, 0.7993, 0.8149], ["O", 0.3778, 0.3917, 0.8251], ["O", 0.9595, 0.9711, 0.6441], ["O", 0.8309, 0.6397, 0.6448], ["O", 0.5057, 0.5224, 0.6454], ["O", 0.6874, 0.7287, 0.7159], ["O", 0.4949, 0.0601, 0.9619], ["O", 0.0166, 0.0693, 0.9633], ["O", 0.5174, 0.6694, 0.8596], ["Y", 0.5103, 0.7766, 0.8192], ["Y", 0.1278, 0.2602, 0.8218], ["Si", 0.7586, 0.4295, 0.8699], ["N", 0.5385, 0.2578, 0.7089], ["Y", 0.4914, 0.7576, 0.9122], ["N", 0.2362, 0.3508, 0.9631], ["Y", 0.7932, 0.1082, 0.8593], ["O", 0.31, 0.7418, 0.8019], ["Si", 0.3339, 0.8111, 0.7088], ["O", 0.1105, 0.0861, 0.785], ["N", 0.0522, 0.2163, 0.6782], ["O", 0.6671, 0.8453, 0.9545], ["O", 0.1915, 0.8863, 0.8944], ["O", 0.8175, 0.7665, 0.8203], ["O", 0.1656, 0.8002, 0.6412], ["N", 0.041, 0.4005, 0.7482], ["Si", 0.8474, 0.8191, 0.7302], ["Y", 0.5148, 0.7313, 0.745], ["O", 0.4863, 0.6113, 0.7882], ["O", 0.8513, 0.4958, 0.8998], ["Y", 0.4279, 0.4479, 0.8706], ["O", 0.1693, 0.8522, 0.9576], ["N", 0.1449, 0.2384, 0.7321], ["O", 0.2855, 0.1422, 0.9669], ["O", 0.8117, 0.9857, 0.6855], ["Si", 0.3877, 0.4937, 0.9492], ["O", 0.6338, 0.8193, 0.6431], ["Y", 0.9045, 0.6575, 0.7947], ["O", 0.327, 0.7746, 0.7433], ["Y", 0.9141, 0.3435, 0.9151], ["N", 0.6858, 0.3476, 0.6509], ["N", 0.8464, 0.7586, 0.9076], ["O", 0.8617, 0.4932, 0.8405], ["Y", 0.2687, 0.8865, 0.7723], ["N", 0.6373, 0.8928, 0.7781], ["O", 0.8485, 0.6521, 0.9599], ["Si", 0.1904, 0.2485, 0.6969], ["N", 0.1866, 0.6761, 0.6911], ["O", 0.9276, 0.0782, 0.8296], ["O", 0.8464, 0.451, 0.7701], ["O", 0.6389, 0.0263, 0.8229], ["N", 0.6906, 0.2528, 0.8702], ["Y", 0.6744, 0.5315, 0.9298], ["N", 0.8259, 0.4775, 0.6955], ["Si", 0.3754, 0.1212, 0.7163], ["Y", 0.7582, 0.764, 0.6708], ["Y", 0.0151, 0.7115, 0.9247], ["O", 0.6523, 0.493, 0.8706], ["O", 0.2551, 0.6819, 0.9107], ["O", 0.9617, 0.3437, 0.8653], ["Y", 0.3814, 0.5981, 0.6773], ["O", 0.3336, 0.8472, 0.85], ["O", 0.1934, 0.3007, 0.8677], ["O", 0.8325, 0.1304, 0.6409], ["Si", 0.1993, 0.4071, 0.7468], ["N", 0.7862, 0.1869, 0.7697], ["O", 0.3263, 0.1399, 0.7503], ["O", 0.5122, 0.0668, 0.7772], ["O", 0.5226, 0.5046, 0.9664], ["N", 0.0036, 0.3801, 0.8084], ["N", 0.1891, 0.1675, 0.9169], ["Si", 0.1774, 0.1868, 0.9521], ["O", 0.9514, 0.1613, 0.9006], ["O", 0.3195, 0.5337, 0.7287], ["N", 0.3212, 0.9581, 0.7068], ["O", 0.5437, 0.4033, 0.7816], ["O", 0.1303, 0.5958, 0.8457], ["N", 0.5329, 0.2331, 0.9185], ["Si", 0.2114, 0.7387, 0.828], ["Y", 0.6143, 0.9867, 0.67], ["Si", 0.8422, 0.5036, 0.6589], ["O", 0.4889, 0.0134, 0.641], ["Si", 0.647, 0.0457, 0.787], ["O", 0.6753, 0.3492, 0.9636], ["Y", 0.3102, 0.0353, 0.9313], ["Si", 0.2122, 0.192, 0.7609], ["Y", 0.1543, 0.9496, 0.6711], ["Si", 0.5389, 0.1636, 0.8869], ["Si", 0.9241, 0.0854, 0.661]]}, "definitions": "The barrier for holes is the channel's valence edge less the insulator's, and that for electrons is the insulator's conduction edge less the channel's. By our own rule, the glass's valence edge passes over one filled level for every 20 anions, which in oxides usually puts it 0.2 to 0.7 eV under the highest, and with nitrogen can put it further. Its conduction edge passes over up to as many empty levels that are spread over fewer than ten atoms.", "run_times": ["r²SCAN and HSE06 on the channel's crystal (4 atoms): 11 s on 16 vCPUs (Intel Xeon).", "melt, quench and vibrations of the glass with PET-MAD, 6 runs (111 atoms): 2,288 to 2,747 s each on 4 vCPUs (AMD EPYC).", "r²SCAN relaxation of the glass in the DFT code, 6 runs (111 atoms): 110 to 552 s each on 16 vCPUs (AMD EPYC, Intel Xeon).", "levels of the glass in the DFT code, once with HSE06 and twice with dielectric-dependent PBE0, 6 runs (111 atoms): 171 to 619 s each on 16 vCPUs (AMD EPYC, Intel Xeon).", "melt and quench of the insulator on the channel with PET-MAD, 10 runs (292 atoms): 843 to 2,122 s each on 16 vCPUs (AMD EPYC, Intel Xeon).", "r²SCAN relaxation of the stack in the DFT code, 10 runs (382 atoms): 373 to 959 s each on 16 vCPUs (AMD EPYC, Intel Xeon)."]}